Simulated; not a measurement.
{"title": "CCl₄ breaking its C–Cl bond, on bare Ag(111)", "sort": "an etchant's dissociation", "process": "chemical etching, by neutral molecules or atoms in a vacuum, with no ions, light or solvent", "equation": "the surface + CCl₄(g) → CCl₃ (on 1 Ag) + Cl (on 3 Ag)", "notation": "A star marks an atom that is bound to the rest of the solid, a dot a dangling bond, and (g) one molecule or atom in the gas.", "surface": "bare Ag(111).", "molecules": ["CCl₄, carbon tetrachloride"], "series": [{"series": "A molecule breaks one of its bonds on a bare surface (the surface: bare Ag(111))", "what_changes": "the etchant", "here": "CCl₄"}, {"series": "A molecule breaks one of its bonds on a bare surface (the etchant: CCl₄)", "what_changes": "the surface and its site", "here": "bare Ag(111)"}], "method": {"slab": "The slab was cut from the bulk crystal, with 4 atomic layers. The lowest 2 are held at the bulk's places. For this record DFT relaxed all but the 32 held atoms of the slab's 64 (Ag₆₄), in a periodic cell of 11.53 by 11.53 Å at 120° (1.15 nm²) that is 25 Å high.", "dft": "Plane-wave PAW DFT, with a cutoff of 510 eV (around which the plane waves fade out), a 4×4 mesh of k-points shifted from Γ by 0.5 and 0.5 of a step, Gaussian smearing of 0.2 eV and a dipole correction. Each gas is one molecule in a box, at the same cutoff. Structures were converged on r²SCAN+rVV10's own forces, to 0.03 eV/Å unless a doubt says otherwise, by our optimiser, in which a learned potential only chooses the next point. Each energy is then a single point with a search for lower electronic states, magnetic ones included. The values in rev-vdW-DF2 and RPBE are such single points on r²SCAN+rVV10's structures, and not those methods' own minima or saddles. RPBE has no dispersion term, so can put a state that dispersion binds, as it does a large adsorbed molecule, far too high.", "search": "Paths were searched with the potential PET-MAD (PET-MAD-S 1.6, learned from r²SCAN without spin), with D3(BJ) added. From 2 choices of reacting atoms it relaxed 127 poses with the bonds half made, tried to climb from 23 of them to saddles, and drove the bonds from 10 other starts, and found 33 paths, repeats included. The choices were of these sorts: with only Cl drawn to Ag; with Cl drawn to Ag and C to Ag. 7 of the lowest paths were then tried in DFT. The record gives one that runs downhill from the gas if there is one, and otherwise the lowest, preferring those without side reactions. Each saddle has a negative curvature in DFT, and was followed down on both sides. A lower path, or another reaction altogether, may exist. Any barrier between the gas and the path's start wasn't searched for in DFT. Beside those counts, a second search from 38 new starts, with another learned potential, offered DFT two further paths. The path that is given came from it. The lowest product was sought from poses of the whole gas, and then by 637 relaxations in another learned potential, with the fragments set down at random sites or as in like cases' products. DFT relaxed 4 of the forms that those searches gave. The times that are listed leave out those searches' runs on the potentials.", "zero_point_terms": "They are harmonic, from the vibrations of 6 atoms at and around the reacting bonds, with all the others held.", "warnings": "The optimiser's points go through the program's interface for dynamics, which can warn of a trajectory's energy whenever the search jumps to an unrelated structure. A real change of electronic state at a given structure shows against its single point, and is then listed as a doubt."}, "known_errors": ["This sort of step hasn't been checked against measurements. Where 17 saddles from the same search were set against experiments, mostly for small molecules on silicon and metals, r²SCAN+rVV10's energy from the gas was off by 0.38 eV on average (70% of their mean size), and too low in 16. In a related check of 14 measured bonds of H, O, Cl and I atoms to metals, r²SCAN+rVV10 overbound by a mean 12% (28% in the four with a halogen), where RPBE erred by 5%.", "In a random 44 steps with a whole barrier, a harder search from another seed moved that by a mean 0.04 eV (3%), and lowered no highest saddle by over 0.05 eV, but in two it found only a barrier 0.3 or 0.5 eV (5 or 48%) higher. Of eight with a partial or stray path, it lowered one by 1.05 eV (75% of those barriers' mean). Of 11 with no barrier, it gave a saddle in one. ", "Energies are electronic ones, extrapolated to no smearing, with no zero-point, thermal or entropy terms and no spin–orbit coupling. They hold for this slab and coverage, and the slab's size wasn't varied for this case."], "reacting_bonds": {"mechanism_searched": "One C–Cl bond parts. The halves were drawn towards open atoms of the surface, but are free to end anywhere, or to part further.", "site_and_mechanism": "with only Cl drawn to Ag", "bonds_to_break": ["Cl66–C65"], "pairs_that_the_search_drew_together": ["Ag49–Cl66"]}, "outcome": "One saddle was found on the path.", "values": [{"quantity": "barrier", "definition": "The energy of the saddle less that of the path's start.", "eV": {"r²SCAN+rVV10": 0.18, "rev-vdW-DF2": 0.21, "RPBE": 0.32}, "agreement": "The slab's 2 methods with dispersion span 0.03 eV, or 17% of r²SCAN+rVV10's value.", "zero_point_term_to_add_eV": {"r²SCAN+rVV10": -0.03}}, {"quantity": "saddle's energy from the gas", "definition": "The energy of the saddle less that of the reactants apart. It's negative where the saddle lies below the gas's level.", "eV": {"r²SCAN+rVV10": -0.36, "rev-vdW-DF2": -0.16, "RPBE": 0.73}, "agreement": "The slab's 2 methods with dispersion agree on the sign, and span 0.20 eV, or 56% of r²SCAN+rVV10's value. RPBE, without dispersion, has the opposite sign to r²SCAN+rVV10.", "zero_point_term_to_add_eV": {"r²SCAN+rVV10": -0.03}}, {"quantity": "reverse barrier", "definition": "The energy of the saddle less that of the path's end.", "eV": {"r²SCAN+rVV10": 1.56, "rev-vdW-DF2": 1.15, "RPBE": 0.8}, "agreement": "The slab's 2 methods with dispersion span 0.41 eV, or 26% of r²SCAN+rVV10's value.", "zero_point_term_to_add_eV": {"r²SCAN+rVV10": 0.01}}, {"quantity": "largest rise", "definition": "Each method's own largest rise from one state to a later one, between the reactants and the products, among the states that it calculated. In r²SCAN+rVV10 it's from the path's start to the saddle.", "eV": {"r²SCAN+rVV10": 0.18, "rev-vdW-DF2": 0.21, "RPBE": 0.73}, "agreement": "The slab's 2 methods with dispersion span 0.03 eV, or 17% of r²SCAN+rVV10's value.", "zero_point_term_to_add_eV": {"r²SCAN+rVV10": -0.03}}, {"quantity": "adsorption energy", "definition": "The energy of the path's start less that of the reactants apart. It's negative where the gas binds, before it reacts. Only places near the reacting sites were searched.", "eV": {"r²SCAN+rVV10": -0.54, "rev-vdW-DF2": -0.37, "RPBE": 0.41}, "agreement": "The slab's 2 methods with dispersion agree on the sign, and span 0.17 eV, or 31% of r²SCAN+rVV10's value. RPBE, without dispersion, has the opposite sign to r²SCAN+rVV10.", "zero_point_term_to_add_eV": {"r²SCAN+rVV10": 0.0}}, {"quantity": "reaction energy", "definition": "The energy of the path's end less that of the reactants apart. It's negative where the step releases energy. The product is the minimum in which this path ends, and may not be the lowest.", "eV": {"r²SCAN+rVV10": -1.92, "rev-vdW-DF2": -1.31, "RPBE": -0.07}, "agreement": "The slab's 2 methods with dispersion agree on the sign, and span 0.61 eV, or 32% of r²SCAN+rVV10's value. RPBE, without dispersion, has the same sign as r²SCAN+rVV10.", "zero_point_term_to_add_eV": {"r²SCAN+rVV10": -0.04}}], "rate_constants": {"about": "log₁₀ of rates in s⁻¹ over one saddle at one site, by harmonic transition-state theory. Each takes its method's energies, and r²SCAN+rVV10's quantum vibrations of the atoms that the zero-point terms cover, with those under 50 cm⁻¹ raised to that. The spread is that of the methods with dispersion. It isn't the whole error, since tunnelling, other paths, anharmonic motion and the other atoms' entropy are left out. None is given where a barrier is too low for the theory, or from a molecule that the method binds by under 3kT. They haven't been checked against measurements, and aren't rates of growth or etching.", "tables": [{"of": "From the gas over the saddle. It's for a free site and an ideal gas at 1 Torr, and holds while adsorbed molecules mostly desorb again. None is given where they would mostly fill the site.", "rates": [{"celsius": 25, "log10_per_second": {"r²SCAN+rVV10": null, "rev-vdW-DF2": 4.4, "RPBE": -10.6}}, {"celsius": 250, "log10_per_second": {"r²SCAN+rVV10": null, "rev-vdW-DF2": 3.6, "RPBE": -4.9}}, {"celsius": 600, "log10_per_second": {"r²SCAN+rVV10": null, "rev-vdW-DF2": 3.4, "RPBE": -1.7}}]}, {"of": "From the path's start over the saddle. The molecule can desorb instead, so this doesn't rank gases by how readily they react.", "rates": [{"celsius": 25, "log10_per_second": {"r²SCAN+rVV10": 10.2, "rev-vdW-DF2": 9.6, "RPBE": null}, "spread_in_decades": 0.6}, {"celsius": 250, "log10_per_second": {"r²SCAN+rVV10": 11.4, "rev-vdW-DF2": 11.1, "RPBE": null}, "spread_in_decades": 0.3}, {"celsius": 600, "log10_per_second": {"r²SCAN+rVV10": 12.1, "rev-vdW-DF2": 11.9, "RPBE": null}, "spread_in_decades": 0.2}]}, {"of": "Backwards from the path's end over the saddle.", "rates": [{"celsius": 25, "log10_per_second": {"r²SCAN+rVV10": -13.8, "rev-vdW-DF2": -7.0, "RPBE": -1.1}, "spread_in_decades": 6.8}, {"celsius": 250, "log10_per_second": {"r²SCAN+rVV10": -2.4, "rev-vdW-DF2": 1.5, "RPBE": 4.8}, "spread_in_decades": 3.9}, {"celsius": 600, "log10_per_second": {"r²SCAN+rVV10": 3.6, "rev-vdW-DF2": 6.0, "RPBE": 8.0}, "spread_in_decades": 2.4}]}]}, "notes": ["A separate search over sites and conformers found no product of this equation alone that lies more than 0.05 eV below this path's."], "states": {"about": "All of these are r²SCAN+rVV10's, unless a key names another method. An atom's number is its place in the cell, and a bonded neighbour is any atom within about 1.3 times the sum of the covalent radii, which at a saddle can be a mere contact. Energies count from the surface before the step, with any arriving gas far away. An imaginary wavenumber is from DFT's curvature along a direction that the optimiser's model gave, so its size is a lower limit. Where a molecule has no bound empty level, its LUMO is a state of its box. A d band's centre is taken from 10 eV below the Fermi level to 5 eV above. The dipole is the whole cell's, and is positive where its positive end is on top.", "in_order": [{"state": "the surface before the step", "is": "a minimum", "bonded_neighbours_Å": {"Ag49": "9 Ag at 2.88 to 2.88"}, "bader_charges_e": {"Ag49": -0.02}, "work_function_eV": 4.51, "d_band_centres_from_the_fermi_level_eV": {"Ag49": -4.42}, "dipole_e_Å": 0.0}, {"state": "the arriving gas", "is": "a molecule of CCl₄", "lengths_Å": {"Cl66–C65": 1.77}, "bonded_neighbours_Å": {"C65": "Cl67 1.77, Cl68 1.77, Cl66 1.77, Cl69 1.77", "Cl66": "C65 1.77"}, "bader_charges_e": {"C65": 0.54, "Cl66": -0.13}, "homo_lumo_gap_eV": {"r²SCAN+rVV10": 5.31}}, {"state": "the path's start", "is": "a minimum", "energy_eV": -0.54, "lengths_Å": {"Cl66–C65": 1.78, "Ag49–Cl66": 4.29}, "bonded_neighbours_Å": {"Ag49": "9 Ag at 2.87 to 2.89", "C65": "Cl67 1.77, Cl69 1.78, Cl66 1.78, Cl68 1.78", "Cl66": "C65 1.78"}, "bader_charges_e": {"Ag49": -0.02, "C65": 0.52, "Cl66": -0.15, "sum over the atoms from the gas": -0.04}, "work_function_eV": 4.13, "dipole_e_Å": 0.25}, {"state": "the saddle", "is": "a saddle", "energy_eV": -0.36, "lengths_Å": {"Cl66–C65": 2.07, "Ag49–Cl66": 2.84}, "imaginary_wavenumber_per_cm": 189, "bonded_neighbours_Å": {"Ag49": "Cl66 2.84, 9 Ag at 2.84 to 2.96", "C65": "Cl67 1.74, Cl68 1.74, Cl69 1.75, Cl66 2.07", "Cl66": "C65 2.07, Ag54 2.74, Ag49 2.84"}, "bader_charges_e": {"Ag49": 0.06, "C65": 0.46, "Cl66": -0.32, "sum over the atoms from the gas": -0.26}, "work_function_eV": 4.27, "dipole_e_Å": 0.16, "other_bonds_since_the_reactants": "Ag54–Cl66 formed"}, {"state": "the path's end", "is": "a minimum", "energy_eV": -1.92, "lengths_Å": {"Cl66–C65": 4.49, "Ag49–Cl66": 2.62}, "bonded_neighbours_Å": {"Ag49": "Cl66 2.62, 9 Ag at 2.83 to 3.01", "C65": "Cl67 1.80, Cl68 1.83, Cl69 1.83, Ag58 2.20", "Cl66": "Ag49 2.62, Ag50 2.62, Ag54 2.63"}, "bader_charges_e": {"Ag49": 0.12, "C65": 0.21, "Cl66": -0.55, "sum over the atoms from the gas": -1.07}, "work_function_eV": 5.05, "dipole_e_Å": -0.32, "other_bonds_since_the_reactants": "Ag50–Cl66, Ag54–Cl66 and Ag58–C65 formed"}]}, "structures": {"about": "Positions in Å of the reacting groups and the atoms that hold them, with the vacuum along +z. The minima and saddles are r²SCAN+rVV10's. The slab is periodic in its plane, so two bonded atoms may be printed a cell apart.", "the path's start": "Ag49 -0.02 6.66 13.03; Ag50 -1.46 9.16 13.04; Ag54 1.42 9.16 13.03; Ag58 4.32 9.16 13.03; C65 2.84 8.31 16.76; Cl66 1.44 9.23 16.15; Cl67 2.83 8.32 18.52; Cl68 4.34 9.07 16.16; Cl69 2.75 6.64 16.16", "the saddle": "Ag49 -0.03 6.63 13.03; Ag50 -1.48 9.17 13.06; Ag54 1.46 9.19 13.01; Ag58 4.33 9.16 13.04; C65 1.89 7.94 16.64; Cl66 0.32 8.27 15.32; Cl67 1.20 7.84 18.23; Cl68 2.98 9.29 16.46; Cl69 2.63 6.43 16.13", "the path's end": "Ag49 0.00 6.58 13.07; Ag50 -1.50 9.20 13.06; Ag54 1.46 9.20 13.05; Ag58 4.33 9.17 12.99; C65 4.42 9.01 15.18; Cl66 -0.01 8.32 15.03; Cl67 3.49 10.32 16.00; Cl68 6.13 9.08 15.82; Cl69 3.72 7.41 15.75"}, "run_times": ["search for the step's paths with the learned potential PET-MAD and D3(BJ) (69 atoms): 707 s on 16 vCPUs (AMD EPYC).", "starts for a second search with the learned potential PET-MAD and D3(BJ) (69 atoms): 369 s on 8 vCPUs (AMD EPYC).", "searches for saddles and their ends with a learned potential, and not DFT (69 atoms): 34 s on one shared H100.", "single points on a second search's paths with the learned potential PET-MAD and D3(BJ) (69 atoms): 40 s on 4 vCPUs (AMD EPYC).", "r²SCAN+rVV10 relaxation, with the learned potential PET-MAD choosing the steps, 8 runs (64 to 69 atoms): 165 to 1,778 s each on 16 vCPUs (AMD EPYC, AMD EPYC 9755, Intel Xeon, Intel Xeon 6975P-C).", "r²SCAN+rVV10 single point, with a search for lower electronic states, 11 runs (64 to 69 atoms): 604 to 3,993 s each on 16 vCPUs (AMD EPYC, AMD EPYC 9755, Intel Xeon, Intel Xeon 6975P-C, Intel Xeon Platinum 8488C).", "r²SCAN+rVV10 relaxation of a molecule in the DFT code, with the learned potential PET-MAD choosing the steps (5 atoms): 13 s on 8 vCPUs (AMD EPYC).", "r²SCAN+rVV10 single point of a molecule in the DFT code, with a search for lower electronic states (5 atoms): 16 s on 8 vCPUs (AMD EPYC).", "r²SCAN+rVV10 search for saddles and their ends in the DFT code, with the learned potential PET-MAD choosing the steps (69 atoms): 16,792 s on 16 vCPUs (Intel Xeon).", "rev-vdW-DF2 single point of a molecule in the DFT code, with a search for lower electronic states (5 atoms): 15 s on 8 vCPUs (AMD EPYC).", "RPBE single point of a molecule in the DFT code, with a search for lower electronic states (5 atoms): 16 s on 8 vCPUs (Intel Xeon).", "rev-vdW-DF2 single point, with a search for lower electronic states (64 atoms): 343 s on 16 vCPUs (AMD EPYC).", "RPBE single point, with a search for lower electronic states (64 atoms): 535 s on 16 vCPUs (Intel Xeon).", "rev-vdW-DF2 single points on 3 structures in the DFT code, with a search for lower electronic states (69 atoms): 2,546 s on 16 vCPUs (Intel Xeon Platinum 8488C).", "RPBE single points on 3 structures in the DFT code, with a search for lower electronic states (69 atoms): 1,388 s on 16 vCPUs (Intel Xeon 6975P-C).", "r²SCAN+rVV10 force constants by finite differences in the DFT code, 4 runs (64 to 69 atoms): 759 to 4,708 s each on 16 vCPUs (AMD EPYC, Intel Xeon).", "r²SCAN+rVV10 force constants by finite differences in the DFT code (5 atoms): 65 s on 8 vCPUs (AMD EPYC)."]}